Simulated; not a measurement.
{"formula": "Sr2Rh4IrSn3", "space_group": "P-4m2", "property": "Mössbauer parameters", "of": {"nucleus": "193Ir"}, "method": {"name": "r²SCAN", "program": "dft", "known_error": "These runs use's own PAW data, which differ from the ground state's."}, "notes": ["Spin–orbit coupling is left out, which can move the gradients at and beside Ir and Sn. In our tests it moved some heavy elements' by next to nothing, and Bi's in Bi₂Se₃ by over half."], "values": {"sites": {"Ir": {"isomer_shift_mm_per_s": 0.73, "quadrupole_splitting_mm_per_s": 1.37, "Vzz_1e21_V_per_m2": 8.85, "asymmetry": 0, "Vzz_axis": "along c"}}}, "structure": {"cell": {"a": 4.45, "c": 10.748}, "sites": [["Sr", "2g", 0, 0.5, 0.2532], ["Rh", "1a", 0, 0, 0], ["Rh", "1b", 0.5, 0.5, 0], ["Rh", "2g", 0, 0.5, 0.6238], ["Ir", "1c", 0.5, 0.5, 0.5], ["Sn", "1d", 0, 0, 0.5], ["Sn", "2g", 0, 0.5, 0.8709]], "relaxed_in": "r²SCAN", "starting_structure": "a calculated one from the Alexandria database"}, "ground_state": {"method": "r²SCAN", "program": "dft", "energy_above_hull_meV_per_atom": 67, "magnetic_order": "none"}, "notes_on_the_results": {"notes": ["The parameters are for atoms at rest. Velocities are for the γ ray of 73 keV. The splitting has the sign of eQVzz, for the ground level's tabulated quadrupole moment Q of +751 mb (Stone, IAEA, INDC(NDS)-0833, 2021).", "By Löwdin's projections in the DFT code, Ir's d orbitals hold 7.98 electrons, and dxy + dx²−y² − (dxz + dyz)/2 − dz² is +0.04, with z along the axis of Vzz. These counts move charge from anions to cations, so they compare only between sites with like neighbours, and to about 0.03 electron. A positive imbalance makes Vzz more positive, but uneven p orbitals, which aren't counted, often outweigh it.", "The isomer shift is against Ir metal, from the density at the nucleus by a straight line that is fitted to the measured shifts of 7 sites. So few sites make the known error itself unsure, and five of them are complex ions, which we calculated in salts of our own choice."]}, "run_times": {"this_property": ["r²SCAN single point with electric field gradients (10 atoms, 1,960 k-points): 2.1 min on 4 vCPUs (Intel Xeon).", "r²SCAN single point with electric field gradients on a coarser k-mesh as a check (10 atoms, 864 k-points): 84 s on 4 vCPUs (Intel Xeon).", "r²SCAN single point (10 atoms, 384 k-points): 45 s on 4 vCPUs (AMD EPYC).", "Together these used 17 vCPU-minutes."]}}